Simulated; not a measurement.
{"formula": "ScFe4Sb12", "space_group": "Im-3", "property": "Mössbauer parameters", "of": {"nucleus": "121Sb"}, "method": {"name": "r²SCAN", "program": "dft", "known_error": "In our tests its isomer shifts missed 16 measured ones by 0.5 mm/s on average, and its quadrupole couplings missed 83 measured ones of various elements, three of them Sb's, by 10% in the median."}, "notes": ["The parameters are for atoms at rest. Velocities are for the γ ray of 37.13 keV. The coupling is eQVzz, for the ground level's tabulated quadrupole moment Q of −543 mb (Stone, IAEA, INDC(NDS)-0833, 2021).", "The hyperfine field rests on the calculated magnetic order, leaves out its orbital and dipolar parts, and isn't given as a value. At Sb in Pd₂MnSb it was 15% too large (Phys. Rev. C 13, OSTI 7362589).", "The isomer shift is against InSb, from the density at the nucleus by a straight line that is fitted to the measured shifts of 16 sites. In our tests that line put InSb itself at +0.47 mm/s, and not at zero. How well it ranks similar crystals hasn't been tested.", "Spin–orbit coupling is left out, which can move the gradients at and beside Sb. In our tests it moved some heavy elements' by next to nothing, and Bi's in Bi₂Se₃ by over half.", "The gradients are those of the magnetic state, whose order, uneven filling of the orbitals or slight distortion can give a site a gradient or an asymmetry that the structure's symmetry forbids.", "The remaining notes are on the crystal's structure and ground state.", "r²SCAN puts the magnetic metals Cr, Fe and Co too low in energy beside many of their compounds, so one that has been made can seem unstable, most of all where that element is among its competing phases.", "r²SCAN can give a metal moments that are too large, or that the real one lacks, and can choose the wrong order."], "structure": {"cell": {"a": 9.158}, "sites": [["Sc", "2a", 0, 0, 0], ["Fe", "8c", 0.25, 0.25, 0.25], ["Sb", "24g", 0, 0.1586, 0.3323]], "relaxed_in": "r²SCAN", "starting_structure": "a calculated one from the Alexandria database"}, "values": {"sites": {"Sb": {"isomer_shift_mm_per_s": -0.78, "quadrupole_coupling_mm_per_s": 8.06, "Vzz_1e21_V_per_m2": -18.4, "asymmetry": 0.51, "Vzz_axis": "along ⟨100⟩", "contact_hyperfine_field_T": null}}}, "ground_state": {"method": "r²SCAN", "program": "dft", "energy_above_hull_meV_per_atom": 118, "magnetic_order": "antiferromagnetic"}, "notes_on_the_results": {"notes": ["At Sb the calculation gives a contact hyperfine field of zero.", "By Löwdin's projections, Sb's valence shell holds 1.72 s and 3.37 p electrons, of which the p orbital along the axis of Vzz holds 1.21 electrons, and the two across it 1.08 each on average. These counts move charge from anions to cations, so they compare only between sites with like neighbours, and to about 0.03 electron. In our tests an imbalance of under 0.2 electron followed the gradient poorly. In a few test crystals an s electron was worth about −19 mm/s of shift, and a p electron +1."]}, "run_times": {"this_property": ["r²SCAN single point with electric field gradients, 2 runs (34 atoms, spin-polarised): 67 s (5×5×5 k-mesh) and 86 s (128 k-points) on 16 vCPUs (Intel Xeon).", "r²SCAN single point (34 atoms, 128 k-points, spin-polarised): 2.5 min on 16 vCPUs (Intel Xeon).", "Together these used 81 vCPU-minutes."]}}